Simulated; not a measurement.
{"formula": "Sb2Te3", "space_group": "C2/m", "property": "orbital make-up of the electronic states", "method": {"name": "r²SCAN+rVV10, with Löwdin's projections of the states", "program": "our DFT code", "known_error": "In our tests on 61 crystals, our DFT code and VASP agreed within 0.05 eV on a centre and 1 point on a share nine times in ten, but another choice of orbitals often changes a share by 10 to 60% of itself, and typically moves a centre by 0.1 eV, or by 0.3 for an early metal's d and 0.7 for a metal's p."}, "notes": ["Our DFT code projects the states on free atoms' orbitals, made orthogonal by Löwdin's method, and our own script averages over energy, so counts and shares are approximate.", "A shell's centre is the mean energy of the middle 80% of its filled states, over all its element's atoms, and its marks are the means around their 10% and 90% points. Its count includes its share of the bonds, so a formally empty shell has one too.", "Energies are from the valence-band top, and states are counted down to −17 eV. A shell may have gaps between its marks, so its centre is a mean and needn't be a level. Weight in a distant band can pull a mark far out, and the centre too.", "The shares of the highest filled and the lowest empty state are means over any states that are degenerate with them. Those within 0.3 eV can differ, since a flatter band nearby can outweigh that state.", "The rest of the states lies in shells that aren't named, such as most elements' outer s, or in no orbital, as between the atoms.", "These states are calculated without spin–orbit coupling, which would split Sb 5p and Te 5p, and could mix or swap the make-up of the band edges.", "The remaining notes are on the crystal's structure and ground state.", "The ground state's two gaps alone don't show whether spin–orbit coupling has inverted the bands.", "Without spin–orbit coupling, a narrow gap in r²SCAN+rVV10 of a compound of Sb, Te, Hg or Tl can be too wide as well as too narrow.", "With spin–orbit coupling a gap in r²SCAN+rVV10 is usually too narrow, unless the bands are inverted, so it needn't be nearer the real one than the gap without."], "values": {"filled_shells": {"Sb 5s": {"electrons_per_atom": 1.9, "centre_eV": -9.11, "lower_mark_eV": -12.6, "upper_mark_eV": -2.8}, "Sb 5p": {"electrons_per_atom": 2.8, "centre_eV": null, "lower_mark_eV": null, "upper_mark_eV": -1.7}, "Te 5s": {"electrons_per_atom": 1.9, "centre_eV": -11.18, "lower_mark_eV": -12.7, "upper_mark_eV": -6.9}, "Te 5p": {"electrons_per_atom": 4.2, "centre_eV": -2.7, "lower_mark_eV": -5.9, "upper_mark_eV": -0.8}}, "shares_within_0.3_eV_of_the_valence_band_top_percent": {"Te 5p": 80, "Sb 5s": 8, "Sb 5p": 7, "Te 5s": 1, "the rest": 3}, "shares_within_0.3_eV_of_the_conduction_band_bottom_percent": {"Sb 5p": 52, "Te 5p": 32, "Te 5s": 8, "Sb 5s": 3, "the rest": 4}, "shares_of_the_highest_filled_state_percent": {"Te 5p": 81, "Sb 5s": 10, "Sb 5p": 5, "Te 5s": 1, "the rest": 3}, "shares_of_the_lowest_empty_state_percent": {"Sb 5p": 58, "Te 5p": 19, "Te 5s": 15, "Sb 5s": 5, "the rest": 3}}, "structure": {"cell": {"a": 15.461, "b": 4.247, "c": 10.174, "beta": 95.43}, "sites": [["Sb", "4i", 0.0184, 0, 0.2856], ["Sb", "4i", 0.2352, 0, 0.6836], ["Te", "4i", 0.1697, 0, 0.1455], ["Te", "4i", 0.3638, 0, 0.5035], ["Te", "4i", 0.427, 0, 0.138]], "relaxed_in": "r²SCAN+rVV10", "starting_structure": "a calculated one from the Materials Project"}, "ground_state": {"method": "r²SCAN+rVV10", "program": "our DFT code", "energy_above_hull_meV_per_atom": 41, "magnetic_order": "none"}, "notes_on_the_results": {"notes": ["Part of Sb 5p lies far down, among the s bands, which pull its lower mark down to −9.2 eV, and can pull its centre too, which comes out at −3.78 eV, so neither is given as a value.", "The remaining notes are on the crystal's structure and ground state.", "The crystal lies 41 meV per atom above another structure of this formula, a measured one (COD 9007590) in space group R-3m, whose strongest bonds, judged by their lengths, form layers."]}, "run_times": {"this_property": ["Our DFT code, r²SCAN+rVV10 single point with density of states (10 atoms, 147 k-points, 1,176-point k-mesh for the density of states): 66 s on 16 vCPUs (Intel Xeon)."]}}